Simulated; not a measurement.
{"formula": "TiFe4Ni15", "space_group": "P4/mmm", "property": "plasma frequency and Fermi velocity", "method": {"name": "r²SCAN", "program": "The DFT code and BoltzTraP2 26.3.1", "known_error": "In our tests on 28 metals, its plasma frequencies missed the measured ones by 13% in the median and were mostly too high, most of all in the magnets Fe and FeSn, at 1.7 and 2.6 times the measured."}, "notes": ["BoltzTraP2 interpolated the bands from 630 irreducible k-points. The sums over the Fermi surface are at 300 K, without spin–orbit coupling. The plasma frequency is Drude's, unscreened. All electrons are taken to have one mean free path λ, which isn't calculated. Correlations that make electrons heavier are left out.", "These are the figures of the magnetic order that is given, and can change much with that order.", "The remaining notes are on the crystal's structure and ground state.", "r²SCAN puts the magnetic metals Cr, Fe and Co too low in energy beside many of their compounds, so one that has been made can seem unstable, most of all where that element is among its competing phases.", "r²SCAN can give a metal moments that are too large, or that the real one lacks, and can choose the wrong order."], "caution": "The crystal's structure or ground state is in some doubt; see the notes after the results.", "values": {"plasma_frequency_eV": 3.82, "rms_fermi_velocity_1e5_m_per_s": 3.2, "resistivity_times_mean_free_path_1e-16_ohm_m2": 14.9, "lowest_plasma_frequency_eV": 2.86, "highest_plasma_frequency_eV": 4.22, "resistivity_times_mean_free_path_along_best_axis_1e-16_ohm_m2": 12.3, "resistivity_times_mean_free_path_along_worst_axis_1e-16_ohm_m2": 26.0, "spin_polarisation_of_current_percent": 52}, "structure": {"cell": {"a": 3.527, "c": 17.643}, "sites": [["Ti", "1a", 0, 0, 0], ["Fe", "2g", 0, 0, 0.2029], ["Fe", "2g", 0, 0, 0.4008], ["Ni", "1c", 0.5, 0.5, 0], ["Ni", "2e", 0, 0.5, 0.5], ["Ni", "2h", 0.5, 0.5, 0.2018], ["Ni", "2h", 0.5, 0.5, 0.4007], ["Ni", "4i", 0, 0.5, 0.1032], ["Ni", "4i", 0, 0.5, 0.3015]], "relaxed_in": "r²SCAN", "starting_structure": "a calculated one from the Alexandria database"}, "ground_state": {"method": "r²SCAN", "program": "dft", "energy_above_hull_meV_per_atom": 14, "magnetic_order": "ferromagnetic", "kind_of_order_is_decided_in_this_method": false}, "notes_on_the_results": {"notes": ["The plasma frequency is 4.22 eV in the ab plane and 2.86 along c, with a root mean square of 3.82.", "The resistivity times λ is 12.3 × 10⁻¹⁶ Ω m² in the ab plane and 26.0 along c, with a harmonic mean of 14.9.", "The mean plasma frequency is 3.34 eV for the majority spin and 1.86 eV for the minority spin, which add in squares. In these sums the two spins have 0.13 and 0.47 states per eV and atom, with root-mean-square velocities of 6.10 and 1.75 × 10⁵ m/s. With one relaxation time, the current's spin polarisation is 52%, in favour of the majority spin.", "The remaining notes are on the crystal's structure and ground state.", "The magnetic order is undecided, since the lowest states are too close to rank with confidence."]}, "run_times": {"this_property": ["r²SCAN single point with band energies, 14 runs (20 atoms, 968 k-points, spin-polarised): from 48 s (bands at 112 k-points) to 2.8 min (bands at 160 k-points) on 16 vCPUs, summing to 25 min.", "BoltzTraP2, band interpolation and Boltzmann transport, 4 runs (20 atoms): from 13 s (33 bands, 56 irreducible k-points) to 22 s (38 bands, 264 irreducible k-points) on 4 vCPUs (AMD EPYC), summing to 70 s.", "Together these used 6.8 vCPU-hours."]}}